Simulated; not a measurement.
{"formula": "Rb6I2BrCl2", "space_group": "C2/m", "property": "Bader charges", "method": {"name": "r²SCAN+rVV10, with Bader's analysis of the density", "program": "our DFT code", "known_error": "In our tests on over 100 crystals, our DFT code's and VASP's mean charges of an element differed by 0.01 e in the median, and by about 0.3 e at most, in perchlorates, where our DFT code's match a calculation with all the electrons."}, "notes": ["A Bader charge is not an oxidation state: in a salt it's usually smaller, and in an alloy it also counts how the atoms share the space.", "Our own script averages the atoms' charges, and gives any maximum of the density on a bond between two like atoms of a non-metal or metalloid to those atoms.", "Electrons between the atoms, as in an electride, count as an atom's unless the density has a maximum there.", "The values leave out spin–orbit coupling.", "The remaining notes are on the crystal's structure and ground state.", "Without a U, r²SCAN+rVV10 can turn an insulating oxide or halide with moments into a metal.", "r²SCAN+rVV10 can give a metal moments that are too large, or that the real one lacks, and can choose the wrong order."], "values": {"mean_charges_e": {"Rb": 0.8, "I": -0.84, "Br": -0.86, "Cl": -0.88}, "mean_basin_volumes_Å3": {"Rb": 33.5, "I": 64.1, "Br": 50.6, "Cl": 42.8}, "electrons_outside_the_atoms_per_formula_unit": 0.48}, "structure": {"cell": {"a": 8.479, "b": 14.717, "c": 8.489, "beta": 108.88}, "sites": [["Rb", "4i", 0.277, 0, 0.269], ["Rb", "8j", 0.2489, 0.1675, 0.7265], ["I", "4g", 0, 0.1636, 0], ["Br", "2c", 0, 0, 0.5], ["Cl", "4h", 0, 0.331, 0.5]], "relaxed_in": "r²SCAN+rVV10", "starting_structure": "a calculated one from the Alexandria database"}, "ground_state": {"method": "r²SCAN+rVV10", "program": "our DFT code", "energy_above_hull_meV_per_atom": 45, "magnetic_order": "ferromagnetic"}, "notes_on_the_results": {"notes": ["The density has maxima away from the nuclei, whose 0.48 electrons per formula unit belong to no atom.", "The basins leave out 7% of the cell, where the density is under 0.001 electrons per bohr³ or belongs to no atom."]}, "run_times": {"this_property": ["Our DFT code, r²SCAN+rVV10 single point with Bader charges (11 atoms, 192 k-points, spin-polarised): 1.7 min on 16 vCPUs (Intel Xeon)."]}}